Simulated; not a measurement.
{"material": "amorphous SiO₂/largely crystalline HfO₂ with an oxide layer of 75% Li and 25% V", "family": "dipole layers between amorphous silica and largely crystalline hafnia", "design": {"dopant": "V", "codopant": "Li", "share": 75}, "added_cations_1e14_per_cm2": {"Li": 5.44, "V": 1.81}, "method": "Learned potentials made this structure. NEP89 quenched the two films, and PET-MAD relaxed them, and then, with every mass set to 25 u, melted the middle of the stack at 5000 K, held it at 3200 K for 4.5 ps, cooled it to 1400 K in 9 ps and then to 100 K, and relaxed it. r²SCAN at 500 eV (PAW, Γ point, dipole correction) then relaxed it for up to 12 steps, towards 0.12 eV/Å. Atoms tagged 0 stayed where the potentials put them, and those tagged 2 moved as one body. The undoped stacks' and crystalline oxides' values were calculated beforehand in the DFT code, with the same PAW files. A threshold shift is the vacuum step of a blank, which is the same stack with a layer of HfO₂, less this stack's.", "check_against_measurements": "This method missed its check: for six elements, differences between mean shifts were 0.32 V off, where 0.25 was allowed and predicting no change gives 0.44. That supports a large change's direction, and not its size. The other quantities are unchecked. No measured shift was compared for Li. No measured shift was compared for V.", "limits": "There is no silicon channel, gate metal or fixed charge, and the layer was put at the interface by hand. The potentials have no explicit long-range electrostatics. PET-MAD's energies favour large dipoles more than r²SCAN's do, so it probably exaggerates differences between layers. The slab's free faces can set its gap. The melt's height is fixed by an assumed volume for each oxide, which the added thickness mostly repeats.", "note": "This is one small glass. Its step scatters from glass to glass by 0.6 to 1.2 V, depending on the layer, so only the mean of many is a prediction. A state's shares are as the DFT code divides it among the atoms, and another division would give other shares.", "zero_of_the_shifts": "The blank only adds HfO₂ to HfO₂, which should shift nothing, yet its vacuum step lies 0.26 ± 0.05 V from that of the stack with no layer, for an unknown cause. So the zero of these shifts is unsure by about that much, and those from the blank were mostly more negative than the measured ones.", "threshold_shift_of_all_cells_V": {"mean": -0.813, "standard_error": 0.087, "cells": 126, "mean_from_the_stack_with_no_layer": -0.547}, "r2SCAN": {"vacuum_step_hafnia_less_silica_eV": 0.552, "slab_gap_eV": 2.161, "highest_filled_state_shares": {"O": 0.95, "Si": 0.0, "Hf": 0.05, "Li": 0.0, "V": 0.0}, "lowest_empty_state_shares": {"O": 0.25, "Si": 0.0, "Hf": 0.04, "Li": 0.0, "V": 0.71}, "threshold_shift_V": -2.374, "largest_force_left_eV_per_angstrom": 0.099, "dopants": {"Li": {"effective_coordination_number": 3.19, "oxygen_bond_angstrom": 1.972, "share_of_its_oxygens_on_Si": 0.4, "share_of_its_oxygens_on_Hf": 0.75}, "V": {"effective_coordination_number": 4.12, "oxygen_bond_angstrom": 1.745, "share_of_its_oxygens_on_Si": 0.11, "share_of_its_oxygens_on_Hf": 0.89}}, "Si_O_Si_bridges": 45, "oxygens_on_one_Si": 7, "O_O_bonds": 0}, "structure_from_the_learned_potentials": {"cell_angstrom": [10.5, 10.5, 28.0], "elements": "O O Si O O O O O O Si Si Si Si O O Si O Si O O O Si Si O O Si O O Si O O O O Si O Si Si O O Si O O O O O O O O Si O O O Si O O O O Si Si Si Si O Si Si O O O O O Si O O Hf O O Hf O Hf Hf O O O Hf Hf O O Hf O Hf O Hf O O O Hf O Hf O O O O O Hf O O O O O O O O O O O O O O O O Hf O O Hf Hf O O O Hf O O Hf Hf O O O Hf O O Hf Hf O Hf Hf Hf O O O Li V Li Li O Li V O O O O Li Li", "tags": "1100100101001000111011101110101010011110011010010110010101100001001110102121212121212111222222121111122122221112111121111112112222112222122121221111111111111111", "positions_angstrom": [[0.055, 3.518, 12.62], [4.498, 8.181, 9.936], [0.344, 5.976, 6.22], [9.718, 9.804, 5.408], [4.246, 2.113, 10.218], [4.152, 6.838, 7.907], [7.251, 0.693, 5.293], [9.303, 7.182, 11.141], [0.529, 8.757, 7.527], [6.75, 9.991, 11.431], [0.458, 9.596, 8.899], [3.5, 6.407, 6.48], [5.348, 4.712, 12.423], [6.832, 5.11, 6.77], [0.654, 3.058, 7.952], [5.507, 4.121, 6.638], [8.525, 4.706, 11.351], [9.489, 8.801, 11.235], [8.053, 5.731, 9.098], [6.113, 8.684, 7.912], [1.66, 2.17, 10.342], [4.446, 3.691, 9.647], [8.165, 6.112, 10.653], [4.323, 5.068, 6.023], [0.327, 9.327, 12.005], [1.889, 9.313, 11.464], [4.055, 4.634, 13.571], [5.189, 3.599, 8.146], [0.469, 2.085, 9.299], [5.562, 2.706, 5.766], [6.542, 5.493, 13.22], [8.28, 10.356, 7.496], [6.804, 10.272, 9.816], [6.818, 10.139, 8.179], [4.544, 0.043, 5.376], [2.991, 1.715, 11.153], [3.45, 3.109, 13.973], [5.714, 8.873, 11.994], [9.592, 9.305, 9.692], [5.759, 1.071, 5.93], [3.595, 9.379, 7.527], [3.032, 4.401, 9.589], [6.232, 0.735, 12.287], [9.48, 6.137, 7.15], [2.232, 3.369, 15.019], [8.721, 3.647, 7.5], [3.735, 7.748, 5.518], [1.691, 9.102, 9.848], [0.486, 8.895, 5.893], [9.699, 2.594, 10.176], [6.754, 6.861, 10.82], [1.92, 6.02, 6.698], [4.563, 8.34, 8.331], [8.29, 2.297, 12.393], [1.916, 9.595, 5.448], [5.378, 4.418, 10.791], [0.292, 7.362, 5.324], [5.341, 7.538, 11.175], [6.833, 1.999, 13.071], [8.717, 0.44, 6.024], [3.476, 9.358, 5.898], [0.119, 4.393, 5.741], [10.071, 3.192, 6.735], [9.303, 3.311, 11.638], [9.642, 1.796, 6.023], [0.574, 0.648, 8.523], [4.565, 6.421, 12.073], [2.77, 0.183, 11.612], [5.76, 3.144, 12.865], [8.234, 5.179, 7.637], [8.232, 9.536, 11.907], [5.866, 0.78, 7.526], [6.654, 5.958, 21.181], [1.544, 5.512, 13.23], [4.905, 7.072, 20.89], [3.027, 6.674, 13.524], [6.653, 4.585, 22.653], [3.096, 6.937, 17.371], [1.406, 3.294, 22.281], [8.484, 1.075, 17.183], [3.156, 4.586, 22.652], [6.576, 0.638, 19.104], [8.405, 8.545, 22.277], [3.069, 1.758, 16.591], [1.408, 9.8, 20.694], [2.927, 2.643, 12.487], [6.842, 6.956, 17.513], [6.976, 5.738, 19.107], [3.154, 5.958, 21.178], [3.154, 9.835, 22.653], [10.155, 0.712, 21.177], [10.155, 4.588, 22.653], [3.155, 2.144, 22.707], [6.655, 7.394, 22.706], [1.638, 9.818, 18.545], [1.406, 4.549, 20.697], [10.191, 6.837, 17.079], [10.264, 5.93, 19.032], [8.731, 8.218, 17.55], [4.786, 2.202, 17.511], [2.618, 8.21, 12.346], [8.403, 4.55, 20.698], [8.405, 3.294, 22.28], [7.243, 3.24, 18.286], [10.155, 2.146, 22.705], [3.154, 7.394, 22.703], [4.905, 1.823, 20.89], [10.155, 7.397, 22.705], [8.737, 4.417, 14.33], [1.785, 2.801, 17.836], [1.166, 8.228, 17.347], [8.403, 9.799, 20.693], [7.303, 6.698, 15.507], [10.184, 0.219, 18.971], [3.636, 10.316, 16.504], [3.147, 0.599, 19.033], [8.404, 7.074, 20.889], [2.965, 5.694, 19.025], [3.396, 8.581, 18.511], [6.65, 1.952, 16.605], [1.253, 0.5, 16.848], [6.449, 4.016, 15.727], [10.349, 1.877, 17.382], [6.654, 0.709, 21.18], [10.231, 2.87, 15.715], [4.202, 1.92, 14.792], [10.154, 9.838, 22.646], [1.406, 8.545, 22.277], [4.904, 9.796, 20.696], [1.406, 1.826, 20.89], [8.137, 9.968, 18.472], [1.315, 4.547, 18.648], [4.906, 4.547, 20.695], [6.656, 2.144, 22.706], [6.656, 9.836, 22.652], [4.905, 8.542, 22.279], [6.41, 8.658, 18.483], [8.405, 1.825, 20.889], [3.154, 0.709, 21.181], [0.334, 4.524, 14.564], [1.404, 7.074, 20.888], [4.89, 10.086, 18.261], [10.154, 5.96, 21.181], [4.906, 3.293, 22.279], [2.988, 7.458, 15.308], [8.539, 5.348, 17.255], [10.264, 6.322, 15.217], [2.186, 9.194, 15.767], [8.319, 4.433, 18.702], [2.042, 4.472, 8.174], [1.674, 4.173, 11.786], [4.984, 6.589, 17.084], [4.988, 0.022, 15.117], [7.272, 5.15, 14.793], [7.184, 1.683, 14.615], [1.453, 5.571, 16.94], [9.877, 3.41, 18.701], [6.155, 0.026, 16.631], [5.144, 3.198, 19.19], [8.976, 2.4, 14.403]]}, "structure_after_r2SCAN": {"cell_angstrom": [10.5, 10.5, 28.0], "elements": "O O Si O O O O O O Si Si Si Si O O Si O Si O O O Si Si O O Si O O Si O O O O Si O Si Si O O Si O O O O O O O O Si O O O Si O O O O Si Si Si Si O Si Si O O O O O Si O O Hf O O Hf O Hf Hf O O O Hf Hf O O Hf O Hf O Hf O O O Hf O Hf O O O O O Hf O O O O O O O O O O O O O O O O Hf O O Hf Hf O O O Hf O O Hf Hf O O O Hf O O Hf Hf O Hf Hf Hf O O O Li V Li Li O Li V O O O O Li Li", "tags": "1100100101001000111011101110101010011110011010010110010101100001001110102121212121212111222222121111122122221112111121111112112222112222122121221111111111111111", "positions_angstrom": [[0.151, 3.641, 12.429], [4.486, 8.267, 9.924], [0.344, 5.976, 6.22], [9.718, 9.804, 5.408], [4.268, 2.137, 10.172], [4.152, 6.838, 7.907], [7.251, 0.693, 5.293], [9.323, 7.184, 11.156], [0.529, 8.757, 7.527], [6.802, 10.039, 11.428], [0.458, 9.596, 8.899], [3.5, 6.407, 6.48], [5.442, 4.797, 12.315], [6.832, 5.11, 6.77], [0.654, 3.058, 7.952], [5.507, 4.121, 6.638], [8.501, 4.718, 11.249], [9.52, 8.801, 11.249], [8.053, 5.774, 9.069], [6.113, 8.684, 7.912], [1.676, 2.191, 10.296], [4.453, 3.718, 9.632], [8.16, 6.161, 10.627], [4.323, 5.068, 6.023], [0.374, 9.333, 11.982], [1.927, 9.357, 11.421], [4.182, 4.718, 13.477], [5.189, 3.599, 8.146], [0.473, 2.081, 9.283], [5.562, 2.706, 5.766], [6.656, 5.617, 13.029], [8.28, 10.356, 7.496], [6.837, 10.294, 9.807], [6.818, 10.139, 8.179], [4.544, 0.043, 5.376], [3.007, 1.765, 11.112], [3.524, 3.221, 13.862], [5.736, 8.945, 11.979], [9.604, 9.285, 9.694], [5.759, 1.071, 5.93], [3.595, 9.379, 7.527], [3.028, 4.419, 9.604], [6.309, 0.804, 12.258], [9.48, 6.137, 7.15], [2.328, 3.519, 14.9], [8.721, 3.647, 7.5], [3.735, 7.748, 5.518], [1.72, 9.137, 9.812], [0.486, 8.895, 5.893], [9.691, 2.611, 10.097], [6.792, 7.011, 10.69], [1.92, 6.02, 6.698], [4.563, 8.34, 8.331], [8.4, 2.319, 12.32], [1.916, 9.595, 5.448], [5.421, 4.502, 10.683], [0.292, 7.362, 5.324], [5.382, 7.634, 11.125], [6.929, 2.094, 12.988], [8.717, 0.44, 6.024], [3.476, 9.358, 5.898], [0.119, 4.393, 5.741], [10.071, 3.192, 6.735], [9.35, 3.372, 11.546], [9.642, 1.796, 6.023], [0.574, 0.648, 8.523], [4.634, 6.474, 11.962], [2.767, 0.247, 11.596], [5.886, 3.241, 12.702], [8.234, 5.179, 7.637], [8.271, 9.557, 11.908], [5.866, 0.78, 7.526], [6.821, 6.256, 20.906], [1.673, 5.589, 13.029], [5.072, 7.37, 20.615], [3.131, 6.742, 13.406], [6.82, 4.883, 22.378], [3.24, 7.198, 17.163], [1.574, 3.593, 22.006], [8.636, 1.292, 16.967], [3.323, 4.884, 22.377], [6.738, 0.919, 18.818], [8.572, 8.843, 22.002], [3.204, 1.937, 16.474], [1.575, 10.098, 20.42], [2.978, 2.758, 12.388], [7.017, 7.231, 17.25], [7.136, 6.016, 18.83], [3.321, 6.256, 20.904], [3.322, 10.133, 22.378], [10.322, 1.01, 20.902], [10.322, 4.886, 22.379], [3.322, 2.443, 22.433], [6.822, 7.693, 22.431], [1.808, 10.051, 18.286], [1.574, 4.847, 20.423], [10.346, 7.097, 16.8], [10.409, 6.207, 18.75], [8.889, 8.49, 17.242], [4.919, 2.501, 17.315], [2.718, 8.257, 12.224], [8.57, 4.848, 20.424], [8.572, 3.592, 22.006], [7.404, 3.512, 18.085], [10.322, 2.445, 22.43], [3.321, 7.692, 22.429], [5.072, 2.121, 20.616], [10.322, 7.696, 22.43], [8.852, 4.582, 14.111], [1.904, 3.028, 17.643], [1.333, 8.47, 17.084], [8.57, 10.097, 20.418], [7.425, 6.939, 15.232], [10.357, 0.476, 18.726], [3.748, 10.465, 16.366], [3.299, 0.871, 18.747], [8.572, 7.372, 20.615], [3.131, 5.916, 18.749], [3.522, 8.786, 18.383], [6.762, 2.142, 16.502], [1.382, 0.734, 16.6], [6.589, 4.248, 15.569], [10.49, 2.102, 17.185], [6.822, 1.007, 20.906], [10.333, 3.072, 15.517], [4.297, 2.029, 14.634], [10.321, 10.136, 22.372], [1.573, 8.843, 22.002], [5.072, 10.094, 20.421], [1.574, 2.124, 20.616], [8.308, 10.2, 18.235], [1.452, 4.801, 18.384], [5.073, 4.845, 20.421], [6.823, 2.443, 22.432], [6.823, 10.134, 22.377], [5.072, 8.84, 22.005], [6.613, 8.884, 18.322], [8.572, 2.124, 20.615], [3.322, 1.007, 20.907], [0.426, 4.706, 14.376], [1.572, 7.373, 20.614], [5.055, 10.246, 18.095], [10.321, 6.258, 20.907], [5.073, 3.592, 22.004], [3.097, 7.653, 15.105], [8.688, 5.611, 16.967], [10.384, 6.534, 14.944], [2.308, 9.425, 15.517], [8.487, 4.714, 18.446], [2.014, 4.481, 8.202], [1.787, 4.285, 11.581], [5.143, 6.956, 16.839], [5.079, 0.156, 14.995], [7.415, 5.349, 14.613], [7.285, 1.862, 14.528], [1.587, 5.798, 16.67], [10.019, 3.684, 18.451], [6.271, 0.212, 16.446], [5.287, 3.544, 18.934], [9.078, 2.522, 14.288]]}, "run_times": ["melt and quench of 2 cells with the learned potential PET-MAD, 64 runs (160 atoms): 2,052 to 5,844 s each on 4 vCPUs (AMD EPYC, Intel Xeon).", "r²SCAN relaxation, 127 runs (160 atoms): 99 to 671 s each on 16 vCPUs (AMD EPYC, Intel Xeon).", "HSE06 single point, 4 runs (160 atoms): 463 to 882 s each on 16 vCPUs (AMD EPYC, Intel Xeon)."]}